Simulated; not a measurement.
{"formula": "Y4ScMg3", "space_group": "P4/mmm", "property": "a calculation that gave no result", "of": {"calculation": "magnetocrystalline anisotropy", "settings": {"functional": "r2SCAN", "self-consistent": false}}, "method": {"name": "magnetocrystalline anisotropy, for the crystal as relaxed in r²SCAN", "program": "dft"}, "caution": "The crystal's structure or ground state is in some doubt; see the notes after the results.", "structure": {"cell": {"a": 3.75, "c": 16.017}, "sites": [["Y", "2g", 0, 0, 0.13], ["Y", "2g", 0, 0, 0.378], ["Sc", "1c", 0.5, 0.5, 0], ["Mg", "1d", 0.5, 0.5, 0.5], ["Mg", "2h", 0.5, 0.5, 0.255]], "relaxed_in": "r²SCAN", "starting_structure": "a calculated one from the Alexandria database"}, "ground_state": {"method": "r²SCAN", "program": "dft", "energy_above_hull_meV_per_atom": 22, "magnetic_order": "antiferromagnetic"}, "notes_on_the_results": {"notes": ["The anisotropy is not settled, since the spins' response to spin–orbit coupling could not be solved.", "The remaining notes are on the crystal's structure and ground state.", "DFT often gives a metal weak moments that the real one lacks, so this one's may not be real."]}, "run_times": {"this_calculation": ["r²SCAN single point with force-theorem magnetic anisotropy, stopped by an error, 2 runs (8 atoms, 200 k-points, spin-polarised): 1.8 to 2.1 min each on 16 vCPUs (AMD EPYC)."]}}